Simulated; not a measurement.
{"formula": "Tl2BaP4O12", "space_group": "I-4", "property": "relaxed structure and formation energy", "method": {"name": "r²SCAN", "program": "our DFT code", "known_error": "On oxides and halides in our tests, it missed measured formation enthalpies by 0.07 eV per atom and volumes by 1% on average. Its competing phases and elements may have used any of our builds. Put on one zero, their energies agreed within 0.13 meV per atom in nine of ten, but about one magnetic run in fifty ended in another state."}, "notes": ["A learned potential took the relaxation's first steps, and DFT finished it. No distortion of lower symmetry was looked for, except any that an order of spins or orbitals brings, so the crystal may be unstable against one.", "The values with spin–orbit coupling rest on a further run, with no atom moved. All the others leave it out. In our tests on six compounds, our DFT code and VASP differed by 0.01 eV per atom on average in the coupling's effect on the formation energy.", "The hull is built from a list of measured and predicted phases of these elements, in the same method. Most of those were relaxed by a learned potential and then loosely by DFT, which in a few left the potential's cell as it was.", "Without spin–orbit coupling, which lowers free atoms of Tl, Pb, Bi and Po, the cohesive energy is too high.", "A label such as O1 counts that element's sites, in the structure's order.", "The formation energy is relative to hcp Tl, bcc Ba, black P (measured enthalpies usually start from red P or else from white P, which lies higher) and O₂ molecules.", "Our list of phases has no other structure of this formula, so none was compared.", "The gap in r²SCAN is typically 20 to 30% too narrow, by our tests.", "With spin–orbit coupling a gap in r²SCAN is usually too narrow, so it needn't be nearer the real one than the gap without."], "values": {"formation_energy_eV_per_atom": -2.345, "energy_above_hull_meV_per_atom": 0, "cohesive_energy_eV_per_atom": 5.18, "band_gap_eV": 4.84, "gap_is_direct": false, "least_direct_gap_eV": 5.19, "density_g_per_cm3": 4.57, "volume_Å3_per_atom": 16.47, "magnetic_order": "none", "formation_energy_with_spin_orbit_eV_per_atom": -2.324, "band_gap_with_spin_orbit_eV": 4.47, "least_direct_gap_with_spin_orbit_eV": 4.73, "dimensions_of_bonding": 3, "is_polar": false, "nearest_neighbours_Å": {"P–O": 1.48, "Ba–O": 2.67, "Tl–O": 2.91}, "neighbours": {"Tl": "10 O at 2.91 to 3.41 Å and 1 Tl at 3.56 Å", "Ba": "8 O (4 at 2.67 and 4 at 2.81 Å) [BaO₈ triangular dodecahedron]", "P": "4 O at 1.48 to 1.62 Å", "O1": "2 P at 1.61 and 1.62 Å (132° apart) and 1 Tl at 3.28 Å", "O2": "1 P at 1.48 Å, 1 Ba at 2.81 Å and 2 Tl at 2.91 and 3.41 Å", "O3": "1 P at 1.49 Å, 1 Ba at 2.67 Å and 2 Tl at 3.00 and 3.11 Å"}, "shortest_distances_of_other_pairs_Å": {"Tl–P": 3.73, "Tl–Ba": 3.93}, "lowest_mixture_of_other_formulas": [{"formula": "TlPO3", "space_group": "P-42_1c", "share_of_atoms": 0.526, "formation_energy_eV_per_atom": -1.987, "structure_is_from": "the Materials Project"}, {"formula": "BaP2O6", "space_group": "P2_1/c", "share_of_atoms": 0.474, "formation_energy_eV_per_atom": -2.737, "structure_is_from": "the Materials Project"}], "energy_above_that_mixture_meV_per_atom": -3}, "structure": {"cell": {"a": 7.668, "c": 10.645}, "sites": [["Tl", "4e", 0, 0, 0.1673], ["Ba", "2c", 0, 0.5, 0.25], ["P", "8g", 0.1527, 0.2158, 0.5323], ["O", "8g", 0.0534, 0.8077, 0.5599], ["O", "8g", 0.1233, 0.6866, 0.0414], ["O", "8g", 0.1907, 0.7619, 0.3431]], "relaxed_in": "r²SCAN", "before_relaxation": {"source": "a guess, made by putting other elements into another crystal's structure, and relaxing or resizing it with learned potentials", "space_group": "I-4", "cell": {"a": 7.652, "c": 10.575}, "sites": [["Tl", "4e", 0, 0, 0.1668], ["Ba", "2c", 0, 0.5, 0.25], ["P", "8g", 0.1519, 0.217, 0.5332], ["O", "8g", 0.055, 0.8073, 0.5601], ["O", "8g", 0.1207, 0.6864, 0.0397], ["O", "8g", 0.1912, 0.7635, 0.3411]]}}, "notes_on_the_results": {"notes": ["Through its 10 O, Tl shares faces with 1 Tl and 2 Ba, edges with 4 P, and corners with 4 Tl, 2 Ba and 4 P. Through its 8 O, Ba shares faces with 4 Tl, and corners with 4 Tl and 8 P. Through its 4 O, P shares edges with 2 Tl, and corners with 2 Tl, 2 Ba and 2 P (P–O–P 132°).", "The relaxed crystal is itself among the listed phases, one built by analogy with a form of Tl₂SrP₄O₁₂.", "No moments survive from a start with parallel spins.", "The band gap is indirect, from Γ to the zone-boundary point k = (0, 0, 1). The least direct gap lies at a point near k = (0, 0, 0.77). Here k is in the reciprocal axes of the conventional cell."]}, "run_times": {"relaxation_and_ground_state": ["The learned potential PET-MAD, first guess at the structure, which DFT may not use (19 atoms): 21 s on 4 vCPUs (AMD EPYC).", "Our DFT code, r²SCAN single point, 3 runs (19 atoms): from 9 s (3×3×3 k-mesh, spin-polarised) to 15 s (3×3×3 k-mesh) on 4 vCPUs, summing to 35 s.", "Our DFT code, r²SCAN relaxation (19 atoms, 3×3×3 k-mesh, 7 steps): 24 s on 4 vCPUs (Intel Xeon).", "Our DFT code, r²SCAN single point with band energies (19 atoms, 3×3×3 k-mesh, bands at 45 k-points): 12 s on 16 vCPUs (Intel Xeon).", "Our DFT code, r²SCAN single point with band energies, 3 runs (19 atoms, 3×3×3 k-mesh): from 14 s (bands at 6 k-points) to 29 s (bands at 15 k-points) on 4 vCPUs (Intel Xeon), summing to 62 s.", "Our DFT code, r²SCAN+SOC single point with band energies, 2 runs (19 atoms, 3×3×3 k-mesh): 22 s (bands at 11 k-points) and 24 s (with a search for the band edges over many further k-points) on 16 vCPUs (Intel Xeon).", "Together these used 25 vCPU-minutes."]}}